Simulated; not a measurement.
{"formula": "GdCo2Ge2", "space_group": "I4/mmm", "property": "surface energy and work function", "of": {"face": "(0 0 1)", "terminations": ["Ge, with 2 Co at 1.22 Å beneath it as cut", "Gd, with Ge at 1.31 Å beneath it as cut"]}, "method": {"name": "r²SCAN on a slab", "program": "dft", "known_error": "In our r²SCAN tests on four faces of Fe and Ni, work functions were 0.25 to 1.0 eV too low, and Fe's mean surface energy matched measurement; other magnets' are untested."}, "notes": ["The slab was started in the crystal's magnetic order, and no other was tried at the face.", "The surface stress is rough: in our test on one face of a metal, it went from 0.8 to 1.9 N/m with the mesh and the thickness.", "The moments are sizes, for each element's outermost atoms, however deep those lie. Each is within a sphere whose radius is about 0.4 of its atom's shortest bond, so a change in that bond at the face changes the value by that alone.", "The cut breaks 25.8 Gd–Co (3.21 Å), 25.8 Gd–Ge (3.08 Å) and 6.5 Ge–Ge (2.62 Å) bonds per nm², for the two new faces together.", "The slab's two sides differ, so its energy and stress are their means, and any pair of numbers is in the order of the terminations.", "The slab is bare and stoichiometric. A learned potential (PET-OMat, with Tb for Gd) chose its cut and starting positions, from which r²SCAN relaxed it, with its middle held. A reconstruction may have been missed, and no other thickness was tried.", "The remaining notes are on the crystal's structure and ground state.", "r²SCAN puts the magnetic metals Cr, Fe and Co too low in energy beside many of their compounds, so one that has been made can seem unstable, most of all where that element is among its competing phases.", "r²SCAN can choose the wrong magnetic order in a metal."], "caution": "Some of these results are doubtful; see the notes after them.", "values": {"mean_surface_energy_J_per_m2": 1.44, "work_function_eV": [4.64, 2.75], "mean_tensile_surface_stress_averaged_over_directions_N_per_m": 0.1, "outer_atoms_move_out_from_slab_middle_A": [{"Ge": -0.11}, {"Gd": -0.37}], "moment_within_spheres_of_topmost_atoms_μB": [{"Gd": 7.1}, {"Gd": 7.13}], "their_moment_within_spheres_in_the_crystal_μB": [{"Gd": 7.13}, {"Gd": 7.13}]}, "structure": {"cell": {"a": 3.937, "c": 10.142}, "sites": [["Gd", "2a", 0, 0, 0], ["Co", "4d", 0, 0.5, 0.25], ["Ge", "4e", 0, 0, 0.3706]], "relaxed_in": "r²SCAN", "starting_structure": "a calculated one from the Materials Project", "slab": {"atoms": 20, "thickness_A": 20.3, "surface_cell": {"a": 3.94, "b": 3.94, "gamma": 90.0}}}, "ground_state": {"method": "r²SCAN", "program": "dft", "energy_above_hull_meV_per_atom": 11, "magnetic_order": "antiferromagnetic", "kind_of_order_is_decided_in_this_method": false}, "notes_on_the_results": {"notes": ["Another cut of this face, which the learned potential puts about as low or lower, wasn't calculated to the end or failed a check.", "The remaining notes are on the crystal's structure and ground state.", "The crystal lies 11 meV per atom above another structure of this formula, one from the Materials Project in space group I4/mmm, which starts out like this one and relaxes to a lower minimum that is 2% larger in volume."]}, "run_times": {"this_property": ["The learned potential PET-OMat, first guess at the structure, which DFT may not use (10 atoms): 8 s on 4 vCPUs (AMD EPYC).", "The learned potential PET-OMat, screening and relaxations of candidate slabs, 3 runs (at most 96 atoms): from 38 s (1 face) to 2.5 min (13 faces) on 16 vCPUs (AMD EPYC), summing to 4.1 min.", "r²SCAN relaxation in a fixed cell, 5 runs (spin-polarised, cell with vacuum): from 62 s (20 atoms, 100 k-points, 5 steps) to 9.2 min (30 atoms, 40 k-points, 7 steps) on 16 vCPUs (AMD EPYC), summing to 28 min.", "r²SCAN single point, 9 runs (spin-polarised): from 30 s (10 atoms, 1,372 k-points) to 3.1 min (30 atoms, 70 k-points, cell with vacuum) on 16 vCPUs (AMD EPYC), summing to 17 min.", "Together these used 13 vCPU-hours.", "These runs were for 5 cuts of its faces together."]}}